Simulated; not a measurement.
{"formula": "RhZn3", "space_group": "I4/mmm", "property": "Bader charges", "method": {"name": "r²SCAN, with Bader's analysis of the density", "program": "our DFT code", "known_error": "In our tests on over 100 crystals, our DFT code's and VASP's mean charges of an element differed by 0.01 e in the median, and by about 0.3 e at most, in perchlorates, where our DFT code's match a calculation with all the electrons."}, "notes": ["Sites are numbered by element in the order of the structure's list, and are given only where an element's atoms differ by 0.05 e or more.", "A Bader charge is not an oxidation state: in a salt it's usually smaller, and in an alloy it also counts how the atoms share the space.", "Our own script averages the atoms' charges, and gives any maximum of the density on a bond between two like atoms of a non-metal or metalloid to those atoms.", "Electrons between the atoms, as in an electride, count as an atom's unless the density has a maximum there."], "values": {"mean_charges_e": {"Rh": -0.74, "Zn": 0.25}, "charges_of_unlike_sites_e": {"Zn1": 0.32, "Zn2": 0.21}, "mean_basin_volumes_Å3": {"Rh": 17.6, "Zn": 12.1}}, "structure": {"cell": {"a": 3.662, "c": 8.036}, "sites": [["Rh", "2a", 0, 0, 0], ["Zn", "2b", 0, 0, 0.5], ["Zn", "4d", 0, 0.5, 0.25]], "relaxed_in": "r²SCAN", "starting_structure": "a calculated one from the Materials Project"}, "ground_state": {"method": "r²SCAN", "program": "our DFT code", "energy_above_hull_meV_per_atom": 22, "magnetic_order": "none"}, "notes_on_the_results": {"notes": ["The remaining notes are on the crystal's structure and ground state.", "The crystal lies 22 meV per atom above another structure of this formula, one from Alexandria in space group I4/mmm too but with its atoms arranged differently."]}, "run_times": {"this_property": ["Our DFT code, r²SCAN single point with Bader charges (4 atoms, 3,888 k-points): 18 s on 4 vCPUs (AMD EPYC)."]}}